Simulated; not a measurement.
{"formula": "NaClO2·3H2O", "space_group": "P-1", "property": "lattice thermal conductivity", "of": {"temperature_K": 600}, "method": {"name": "the phonons' Boltzmann equation with three-phonon, four-phonon and isotope scattering, and wave-like tunnelling between branches, on forces from r²SCAN+rVV10", "program": "The DFT code, phono3py 4.13 and FourPhonon 1.3, with our own scripts for the force constants", "known_error": "In our tests near 300 K, some in PBEsol, crystals that were too anharmonic for this method or had imaginary modes came out at 0.3 to 4 times the measured value."}, "notes": ["An element's sites are numbered in the order in which the structure lists them.", "Wavevectors q are in the reciprocal axes of the conventional cell.", "The remaining notes are on the crystal's structure and ground state.", "The gap in r²SCAN+rVV10 is typically 20 to 30% too narrow, by our tests."], "caution": "Some of these results are doubtful; see the notes after them.", "structure": {"cell": {"a": 5.301, "b": 6.348, "c": 8.625, "alpha": 72.03, "beta": 86.16, "gamma": 69.78}, "sites": [["Na", "2i", 0.2326, 0.0459, 0.1014], ["H", "2i", 0.0968, 0.9391, 0.6461], ["H", "2i", 0.124, 0.8143, 0.4342], ["H", "2i", 0.2005, 0.1832, 0.7591], ["H", "2i", 0.2392, 0.5952, 0.0684], ["H", "2i", 0.3125, 0.3778, 0.7615], ["H", "2i", 0.3601, 0.7253, 0.9153], ["Cl", "2i", 0.3904, 0.3264, 0.3766], ["O", "2i", 0.0114, 0.9111, 0.3352], ["O", "2i", 0.2153, 0.7517, 0.99], ["O", "2i", 0.3153, 0.663, 0.6243], ["O", "2i", 0.3211, 0.2172, 0.8217], ["O", "2i", 0.3219, 0.3168, 0.2053]], "relaxed_in": "r²SCAN+rVV10", "starting_structure": "a measured one from the Crystallography Open Database"}, "values": {"conductivity_W_per_m_K": null}, "ground_state": {"method": "r²SCAN+rVV10", "program": "dft", "energy_above_hull_meV_per_atom": 96, "magnetic_order": "none"}, "notes_on_the_results": {"notes": ["The conductivity isn't settled, since in displacements as large as thermal motion's at 600 K the cubic forces are 33.2% of the harmonic ones, and we trust force constants of the lattice at rest only up to 30%. The fitted force constants give no imaginary phonon.", "Its phonons' widths are on average 61.8% of their frequencies, counting none as over 100%, where we trust this perturbation theory only up to 8%. Without four-phonon scattering, whose calculated rates are unsure once they are so high, the mean width would be 10.5%. Much of the heat would pass by tunnelling between modes, which this method overestimates in a crystal of weakly bound layers, chains or molecules. The solution itself came to 3.07 W/(m K), as a mean over directions. That and the figures below may be far off, and count as no values. In our tests, crystals that were too anharmonic mostly came out at 0.4 to 0.9 times their measured conductivities, but CuI at 4 times. The force constants were fitted to the forces in 142 randomly displaced supercells, with Born charges found by perturbation theory with r²SCAN.", "By direction, the solution came to 2.73 W/(m K) along a, 3.33 along b and 2.93 along c, and its principal values are 2.49, 3.00 and 3.71. The lowest lies 37° from the normal to b and c. The lowest isn't settled, since much of it is tunnelling between modes, which this method overestimates across weakly bound layers or chains. The middle principal value, 3.00, may be too high, since 97% of it is tunnelling between modes, which this method overestimates across weakly bound chains or molecules.", "The heat capacity is 3.01 MJ/(m³ K). In displacements as large as classical thermal motion's, the cubic forces are 33% of the harmonic ones. The strongest bonds set that figure, which says little of a loosely held atom. Over all the modes, most of which carry little heat, the phonons' widths are on average 61.8% of their frequencies, and would be 10.5% without four-phonon scattering. Four-phonon collisions make 70% of the scattering of those that carry the heat.", "Half of the heat is carried by phonons below 38 cm⁻¹, and nine tenths below 217, in a spectrum that reaches 3633 and whose widest gap runs from 1710 to 3326. Half is carried by free paths of over 0.99 nm, in modes that hold 0.54% of the heat capacity. Half is carried by phonons that are faster than 1.9 km/s, and half by those that live longer than 0.41 ps. These medians follow whichever modes still carry the heat, so more scattering can raise them.", "By frequency, in steps of 50 cm⁻¹ from zero, the shares of the heat are 62, 11, 8, 6, 6 and 4%, with 3% above 300. By branch, counted from the lowest at each wavevector, the first 6 carry 20, 29, 18, 1, 1 and 1%, and the other 72 together 29%.", "These are the 8 modes with the largest shares of the heat on this mesh of 245 wavevectors, each with its number of equivalent wavevectors, its frequency, speed and lifetime, and their joint share: branch 3 at q = (0, 0, 1/5), ×2, 33 cm⁻¹, 4.2 km/s, 1.2 ps, 5.8%; branch 2 at q = (0, 1/7, 0), ×2, 19 cm⁻¹, 2.2 km/s, 2.5 ps, 3.3%; branch 1 at q = (1/7, 0, 0), ×2, 20 cm⁻¹, 2.1 km/s, 2.3 ps, 3.2%; branch 3 at q = (1/7, 0, 0), ×2, 37 cm⁻¹, 3.5 km/s, 0.79 ps, 3.2%; branch 2 at q = (1/7, 0, 0), ×2, 23 cm⁻¹, 2.3 km/s, 1.7 ps, 2.8%; branch 2 at q = (0, 0, 1/5), ×2, 19 cm⁻¹, 2.3 km/s, 1.8 ps, 2.5%; branch 2 at q = (0, 1/7, 1/5), ×2, 24 cm⁻¹, 2.6 km/s, 1.3 ps, 2.3%; branch 3 at q = (0, 1/7, 0), ×2, 38 cm⁻¹, 4.0 km/s, 0.51 ps, 2.1%. The modes nearest Γ also stand for the longer waves that the mesh misses, so their shares, and those of the lowest frequencies, depend on the mesh. The four-phonon rates are sampled at random, so the lifetime and share of a mode that is scattered mostly that way can be far off.", "It would be 9% higher without four-phonon scattering, the same with one isotope of each element, and the same by relaxation times, which treat every collision as resisting the flow. Tunnelling between modes gives 97% of it, or 3.0 W/(m K), which is left out of the shares of the heat above. In grains of 100 nm, whose walls scatter every phonon, it is 3.07 W/(m K), or 100% as much. That includes 3.0 W/(m K) of tunnelling, which was calculated again with the walls' scattering added to the modes' widths. Of the heat in those grains, tunnelling aside, half is carried below 38 cm⁻¹ and nine tenths below 218, and the lowest three branches carry 67%. Tunnelling isn't calculated again for the mean values without four-phonon scattering and with one isotope of each element, but is held at 3.0 W/(m K).", "By the fitted force constants, the lowest optical mode at Γ is 66 cm⁻¹, with 59% of its kinetic energy on Cl, 23% on O and 16% on Na; and the lowest mode of the waves that double the cell, at q = (1/2, 1/2, 0), is 32 cm⁻¹, with 49% of its kinetic energy on Cl and 44% on O (18% on O3 and 15% on O5). Under 40 cm⁻¹ the fit can be off by tens of cm⁻¹, and can hide a weak instability. A mode can be low because its atoms are heavy, so these shares needn't show which atom is held most loosely.", "At 600 K its phonons are strongly damped. Heat then also shifts their frequencies, which is left out, and can change the value by a third or more. The widths and the four-phonon share may be too high, and the conductivity too low, since the crystal has stiff bonds, with phonons up to 3633 cm⁻¹, and where such bonds swing, as in a molecular ion, this method can overstate four-phonon scattering. Hydrogen's zero-point motion is large, and its effect on the force constants is left out. In our test, r²SCAN gave LiH 1.5 times its measured conductivity, and NaH 3 times a pressed pellet's.", "In its harmonic spectrum, by frozen waves, a mode at Γ or on the zone's boundary is too soft, beside the calculation's noise, to be sure of its frequency or that it's real.", "The remaining notes are on the crystal's structure and ground state.", "Its volume ends 8% smaller than in the measured structure from which it began. The calculation leaves out thermal and zero-point expansion."]}, "run_times": {"this_property": ["Drawing of randomly displaced supercells: 6 s on 4 vCPUs (Intel Xeon).", "r²SCAN+rVV10 single point, 146 runs: from 4 s (78 atoms, 4 k-points) to 19 s (130 atoms, 6 k-points) on 16 vCPUs, summing to 22 min.", "r²SCAN DFPT permittivity and Born charges with their ground state (26 atoms, 48 k-points, further k-points of its own for the field's response): 13 s on 16 vCPUs (AMD EPYC).", "phono3py and FourPhonon, phonon Boltzmann transport with three-phonon scattering and randomly sampled four-phonon processes, after a fit of force constants to given forces (26 atoms, 245 three-phonon q-points): 26 min on 16 vCPUs (AMD EPYC).", "Together these used 13 vCPU-hours."]}}